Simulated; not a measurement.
{"subject": "Diffusion of one Sn adatom at a B step (with a triangular microfacet) of Pt(111)", "series": ["Adatoms at a B step (with a triangular microfacet) of Pt(111), in which the adatom changes", "Sn adatoms at a B step (with a triangular microfacet) of metals' close-packed faces, in which the substrate's metal changes"], "substrate": "The cell has Pt₉₆ and one adatom, in 11.08 × 13.00 Å at 90°, and is 25.1 Å high. It was cut from the fcc crystal (a = 3.918 Å in PBEsol), with close-packed rows along x, and its lowest 48 atoms are held. The slab is the vicinal (3 3 2) face, whose straight steps have no kinks and lie only five or six rows apart. The clean slab was relaxed in each semilocal method, also from one random shake, which found nothing lower by over 0.02 eV. No other reconstruction was tried, whatever the real face does.", "method": {"PBEsol": "Plane-wave PAW in the DFT code, with a cutoff of 420 eV (the middle of a smooth one), 3 × 3 k-points centred on Γ, Gaussian smearing of 0.15 eV extrapolated to zero, and a dipole correction. Sites and saddles were run without spin, unless a test of each found a lower magnetic state. Each site and saddle is converged to 0.03 eV/Å on DFT's own forces, and each saddle's DFT curvature along its path is negative or nearly zero, unless a doubt says otherwise. Forces had an SCF tolerance of 1e-6 eV an atom, which is looser than the default. Each energy had the default, and the program's search for lower electronic states. In a magnetic slab that search keeps the order of the slab's moments.", "r²SCAN+rVV10": "Converged in the same way at its own lattice constant (+0.2%), with a cutoff of 570 eV. Its points began at PBEsol's, and it had no search of its own for other sites or paths.", "RPBE": "Converged in the same way at its own lattice constant (+1.9%), with a cutoff of 420 eV. Its points began at PBEsol's, and it had no search of its own for other sites or paths.", "search": "The learned potential PET-MAD-S v1.6.0, corrected to this case's 36 PBEsol points, proposed the structures. From 18 unlike places it found 8 sites and traced 6 paths between sites, and 3 exchanges with one surface atom, of which DFT followed the lowest if it came within about 0.6 eV of the hops. Every energy here is DFT's, but which sites a saddle joins, and the stability of each point in other directions, rest on that corrected potential.", "left_out": "The energies have no zero-point or thermal part, and no spin–orbit coupling. The cell is neutral, and the surface has no defects but those named."}, "known_errors": ["Against 5 measured barriers along steps, r²SCAN+rVV10's median error is 35% (0.27 eV), and against 10 measured Ehrlich–Schwoebel barriers it is 0.15 eV (120% of their mean size), with 0.68 eV the worst. PBEsol's are 39% and 136%, and RPBE's 30% and 98%. Always guessing the median measured value would err by 18% and 0.05 eV (44%), so both miss our marks. It was noticed afterwards that one measured descent probably counts from a trap at the step's brink. Counted so, r²SCAN+rVV10's median error falls to 0.10 eV (85%), which still misses. Real steps have kinks, at which descent can be easier. On flat faces, mostly of metals, r²SCAN+rVV10's barriers have a median error of 26% against 87 measurements, which misses our mark of 20%.", "Against 26 measured adsorption energies of metal atoms, nearly all on metals, r²SCAN+rVV10's median error is 26% (0.53 eV; always guessing the measured median gives 15%), and it binds too strongly in 21. That misses our mark of 10%.", "A harder search from other starts, begun on another potential, was made for 7 random cases of this sort (1 slower one had not ended, and may do worse). It changed none of 27 barriers by over 0.03 eV, and 1 more had a value in only one of the searches. Rearranged structures are only met by chance, and it met one over 0.1 eV below the usual search's lowest in none of those cases.", "In 4 random cases at steps, one more layer with a finer k-mesh and more vacuum changed barriers by a mean of 0.02 eV (4% of their mean size) and at most 0.05 eV, and adsorption energies by a mean of 0.01 eV (1% or less of their mean size) and at most 0.01 eV. It changed one case's Ehrlich–Schwoebel barriers by more, from +0.09 to -0.06 eV by a hop, and from -0.07 to -0.16 by exchange. Wider terraces weren't tried. "], "meanings": "An adsorption energy is from the clean slab and the free atom, and is negative where the atom binds. The terrace's hop runs along the step, between the first and second rows behind the edge's own. A barrier for descending counts from the lowest site at the brink, or from the terrace's if the brink has none. An Ehrlich–Schwoebel barrier is the descent's saddle less that of the terrace's hop. In an exchange the adatom takes the place of an atom of the edge, and pushes it out to the step's foot. Exchange on the terrace and along the foot isn't covered, though on some (100) faces it is the terrace's easier move.", "doubts": ["Some of these results are doubtful; see the notes after them."], "energies_eV": {"barrier for hopping on the terrace": {"PBEsol": 0.208, "r²SCAN+rVV10": 0.224, "RPBE": 0.195}, "barrier for hopping along the step's foot": {"PBEsol": 0.403, "r²SCAN+rVV10": 0.387, "RPBE": 0.303}, "barrier for descending by a hop": {"PBEsol": 0.431, "r²SCAN+rVV10": 0.463, "RPBE": 0.398}, "Ehrlich–Schwoebel barrier, by a hop": {"PBEsol": 0.319, "r²SCAN+rVV10": 0.359, "RPBE": 0.311}, "barrier for descending by exchange": {"PBEsol": 0.766, "r²SCAN+rVV10": 0.703, "RPBE": 0.706}, "Ehrlich–Schwoebel barrier, by exchange": {"PBEsol": 0.654, "r²SCAN+rVV10": 0.598, "RPBE": 0.619}, "energy at the step's foot, from the terrace": {"PBEsol": -0.556, "r²SCAN+rVV10": -0.52, "RPBE": -0.33}, "adsorption energy at the step's foot": {"PBEsol": -5.927, "r²SCAN+rVV10": -5.889, "RPBE": -4.795}}, "agreement_between_methods": ["The barrier for hopping along the step's foot spans 0.100 eV among these 3 methods, or 27% of their mean size.", "The adsorption energy at the step's foot spans 1.132 eV among these 3 methods, or 20% of their mean size.", "Of descent by a hop and descent by exchange, descent by a hop is lower in PBEsol, r²SCAN+rVV10 and RPBE.", "They agree on the sign of each energy that more than one of them gives."], "rates_per_second": {"about": "At 25, 100, 250 and 400 °C, for crossing one copy of that saddle from the site that its barrier counts from, by transition-state theory with no tunnelling or recrossing. Every method takes PBEsol's prefactors, which treat the adatom alone, on a held slab, as a quantum harmonic oscillator. The prefactors haven't been checked against measurements, and an error of 0.1 eV in a barrier changes a rate 49-fold at 25 °C and 5.6-fold at 400 °C.", "hopping on the terrace": {"prefactor": "1.8e12, 1.8e12, 1.8e12, 1.8e12 (from vibrations of 2.3, 2.4 and 5.1 THz at the site, and 3.0 and 5.2 THz across the saddle)", "PBEsol": "5.5e8, 2.8e9, 1.8e10, 5.0e10", "r²SCAN+rVV10": "3.0e8, 1.7e9, 1.3e10, 3.8e10", "RPBE": "9.2e8, 4.2e9, 2.4e10, 6.3e10", "fastest_over_slowest": "3.1, 2.5, 1.9, 1.6"}, "hopping along the step's foot": {"prefactor": "1.5e12, 1.5e12, 1.5e12, 1.5e12 (from vibrations of 2.0, 3.2 and 4.1 THz at the site, and 3.9 and 4.6 THz across the saddle)", "PBEsol": "2.3e5, 5.3e6, 1.9e8, 1.4e9", "r²SCAN+rVV10": "4.2e5, 8.7e6, 2.8e8, 1.9e9", "RPBE": "1.1e7, 1.2e8, 1.8e9, 7.9e9", "fastest_over_slowest": "49, 22, 9.2, 5.6"}, "descending by a hop": {"prefactor": "1.5e12, 1.5e12, 1.5e12, 1.5e12 (from vibrations of 2.0, 2.4 and 5.0 THz at the site, and 3.3 and 5.1 THz across the saddle)", "PBEsol": "7.6e4, 2.2e6, 1.0e8, 8.7e8", "r²SCAN+rVV10": "2.2e4, 8.2e5, 5.1e7, 5.0e8", "RPBE": "2.7e5, 6.2e6, 2.1e8, 1.5e9", "fastest_over_slowest": "13, 7.5, 4.2, 3.1"}, "descending by exchange": {"prefactor": "1.8e12, 1.8e12, 1.8e12, 1.8e12 (assumed to be that for hopping on the terrace, so these rates may be tenfold off or more)", "PBEsol": "2.0e-1, 8.2e1, 7.6e4, 3.3e6", "r²SCAN+rVV10": "2.4e0, 5.8e2, 3.1e5, 9.9e6", "RPBE": "2.1e0, 5.3e2, 2.9e5, 9.4e6", "fastest_over_slowest": "12, 7.1, 4, 3"}}, "sites_and_saddles_in_PBEsol": {"terrace site": {"nearest_neighbours_A": "3 Pt at 2.64", "distance_beyond_the_edge's_row_A": -3.01, "height_over_the_edge's_row_A": 2.31, "most_displaced_atom_of_the_slab": "Pt, by 0.11 Å", "adatom's_Bader_charge_e": 0.79, "adatom's_Hirshfeld_moment_muB": 0.0, "change_in_the_work_function_eV": -0.42, "atoms_around_the_adatom_A": "Sn 0.00 0.00 0.00; Pt -1.44 1.08 -1.92; Pt 1.44 1.08 -1.92; Pt 0.00 -1.24 -2.33; Pt 0.00 3.38 -1.75; Pt -2.80 -1.22 -2.39; Pt 2.80 -1.22 -2.39"}, "saddle on the terrace": {"energy_over_the_terrace_site_eV": 0.208, "nearest_neighbours_A": "2 Pt at 2.58", "distance_beyond_the_edge's_row_A": -3.45, "height_over_the_edge's_row_A": 2.31, "most_displaced_atom_of_the_slab": "Pt, by 0.13 Å", "adatom's_Bader_charge_e": 0.79, "adatom's_Hirshfeld_moment_muB": 0.0, "change_in_the_work_function_eV": -0.43, "adatom's_rough_share_of_the_motion_along_the_path": 0.89, "atoms_around_the_adatom_A": "Sn 0.00 0.00 0.00; Pt 0.71 1.58 -1.91; Pt -0.76 -0.82 -2.32; Pt 2.06 -0.78 -2.22; Pt -2.10 1.49 -1.82; Pt 0.67 -3.08 -2.73"}, "site at the brink": {"energy_over_the_terrace_site_eV": 0.096, "nearest_neighbours_A": "2 Pt at 2.63, 1 Pt at 2.67", "distance_beyond_the_edge's_row_A": -1.46, "height_over_the_edge's_row_A": 2.23, "most_displaced_atom_of_the_slab": "Pt, by 0.10 Å", "adatom's_Bader_charge_e": 0.76, "adatom's_Hirshfeld_moment_muB": 0.0, "change_in_the_work_function_eV": -0.4, "atoms_around_the_adatom_A": "Sn 0.00 0.00 0.00; Pt 1.45 -0.47 -2.14; Pt -1.45 -0.47 -2.14; Pt 0.00 1.87 -1.91; Pt 0.00 -2.74 -2.60; Pt -2.80 1.84 -1.93; Pt 2.80 1.84 -1.94"}, "saddle of the descent by a hop": {"energy_over_the_terrace_site_eV": 0.527, "nearest_neighbours_A": "2 Pt at 2.54", "distance_beyond_the_edge's_row_A": 1.1, "height_over_the_edge's_row_A": 1.8, "most_displaced_atom_of_the_slab": "Pt, by 0.16 Å", "adatom's_Bader_charge_e": 0.75, "adatom's_Hirshfeld_moment_muB": 0.0, "change_in_the_work_function_eV": -0.45, "adatom's_rough_share_of_the_motion_along_the_path": 1.0, "atoms_around_the_adatom_A": "Sn 0.00 0.00 0.00; Pt -1.52 -0.72 -1.90; Pt 1.52 -0.72 -1.90; Pt 0.00 -2.98 -2.25; Pt 0.00 0.76 -3.68; Pt -4.20 -0.75 -1.95; Pt 4.20 -0.75 -1.95; Pt -2.78 -3.05 -2.23; Pt 2.78 -3.05 -2.23; Pt -2.78 0.79 -3.72; Pt 2.78 0.79 -3.72"}, "saddle of the descent by exchange": {"energy_over_the_terrace_site_eV": 0.862, "nearest_neighbours_A": "1 Pt at 2.52, 1 Pt at 2.61, 1 Pt at 2.65", "distance_beyond_the_edge's_row_A": -0.65, "height_over_the_edge's_row_A": 1.58, "most_displaced_atom_of_the_slab": "Pt, by 1.32 Å, with its neighbours 1 Sn at 2.52, 1 Pt at 2.55, 1 Pt at 2.61, 1 Pt at 2.86, 1 Pt at 2.99 Å", "adatom's_Bader_charge_e": 0.79, "adatom's_Hirshfeld_moment_muB": 0.0, "change_in_the_work_function_eV": -0.26, "adatom's_rough_share_of_the_motion_along_the_path": 0.31, "atoms_around_the_adatom_A": "Sn 0.00 0.00 0.00; Pt -0.23 2.21 -1.20; Pt 1.38 -1.36 -1.74; Pt -1.51 -1.34 -1.72; Pt 2.67 0.96 -1.38; Pt -2.81 1.00 -1.39; Pt -0.09 0.05 -3.69"}, "site at the step's foot": {"energy_over_the_terrace_site_eV": -0.556, "nearest_neighbours_A": "1 Pt at 2.69, 2 Pt at 2.75, 1 Pt at 2.78, 1 Pt at 2.79", "distance_beyond_the_edge's_row_A": 2.49, "height_over_the_edge's_row_A": 0.16, "most_displaced_atom_of_the_slab": "Pt, by 0.20 Å", "adatom's_Bader_charge_e": 0.8, "adatom's_Hirshfeld_moment_muB": 0.0, "change_in_the_work_function_eV": -0.17, "atoms_around_the_adatom_A": "Sn 0.00 0.00 0.00; Pt 0.00 -0.95 -2.51; Pt 1.39 1.43 -1.90; Pt -1.39 1.43 -1.90; Pt 1.40 -2.34 -0.55; Pt -1.41 -2.34 -0.55; Pt 2.80 -0.86 -2.35; Pt -2.80 -0.86 -2.35; Pt 0.00 3.74 -1.61"}, "saddle along the step's foot": {"energy_over_the_terrace_site_eV": -0.153, "nearest_neighbours_A": "1 Pt at 2.56, 1 Pt at 2.57, 2 Pt at 2.93", "distance_beyond_the_edge's_row_A": 2.49, "height_over_the_edge's_row_A": 0.24, "most_displaced_atom_of_the_slab": "Pt, by 0.13 Å", "adatom's_Bader_charge_e": 0.84, "adatom's_Hirshfeld_moment_muB": 0.0, "change_in_the_work_function_eV": -0.24, "adatom's_rough_share_of_the_motion_along_the_path": 0.95, "atoms_around_the_adatom_A": "Sn 0.00 0.00 0.00; Pt 0.00 1.49 -2.08; Pt 0.00 -2.50 -0.58; Pt 1.40 -0.90 -2.41; Pt -1.40 -0.90 -2.41; Pt 2.80 -2.43 -0.63; Pt 2.78 1.44 -2.08; Pt -2.80 -2.43 -0.63; Pt -2.79 1.44 -2.08"}}, "clean_surface": {"work_function_eV": {"PBEsol": 5.6, "r²SCAN+rVV10": 5.59, "RPBE": 5.34}, "largest_Hirshfeld_moment_of_an_atom_muB": {"PBEsol": 0.0, "r²SCAN+rVV10": 0.35, "RPBE": 0.0}}, "free_atom": {"moment_muB": {"PBEsol": 2.0, "r²SCAN+rVV10": 2.0, "RPBE": 2.0}, "has_fractional_occupations_in": ["PBEsol"]}, "notes_on_the_results": {"doubts": ["For the site at the brink, saddle of the descent by a hop, saddle of the descent by exchange, saddle along the step's foot and clean slab, the program warned in RPBE that it couldn't rule out a lower magnetic state.", "The clean slab is magnetic in r²SCAN+rVV10 (up to 0.35 μB on an atom), but not in PBEsol and RPBE. That magnetism may be an error of the functional, which its values then carry."]}, "run_times": ["r²SCAN+rVV10 relaxation of a bulk metal in the DFT code (1 atoms): 10 s on 8 vCPUs (AMD EPYC).", "r²SCAN+rVV10 relaxation of a clean slab (96 atoms): 3,255 s on 16 vCPUs (AMD EPYC).", "PBEsol relaxation of a bulk metal in the DFT code (1 atoms): 7 s on 8 vCPUs (AMD EPYC).", "PBEsol relaxation of a clean slab, 2 runs (96 atoms): 137 to 415 s each on 16 vCPUs (AMD EPYC).", "search for sites and paths on the learned potential PET-MAD-S v1.6.0 (97 atoms): 592 s on 8 vCPUs (AMD EPYC).", "PBEsol single points that steer the search in the DFT code, 6 runs (97 atoms): 11 to 23 s each on one H100.", "search for sites and paths on the learned potential PET-MAD-S v1.6.0, corrected to the DFT points so far, 3 runs (97 atoms): 300 to 496 s each on 8 vCPUs (AMD EPYC, Intel Xeon).", "PBEsol points that settle a minimum, and its search for lower states, in the DFT code, 3 runs (97 atoms): 31 to 36 s each on one H100.", "PBEsol points that settle a saddle, and its search for lower states, in the DFT code, 4 runs (97 atoms): 35 to 75 s each on one H100.", "PBEsol single point of a clean slab, with the search for lower states, in the DFT code (96 atoms): 382 s on 16 vCPUs (AMD EPYC).", "PBEsol states of a free atom in the DFT code (1 atoms): 70 s on 8 vCPUs (AMD EPYC).", "PBEsol single points for the adatom's vibrations in the DFT code, 6 runs (97 atoms): 21 to 29 s each on one H100.", "r²SCAN+rVV10 single point of a clean slab, with the search for lower states, in the DFT code (96 atoms): 2,962 s on 16 vCPUs (AMD EPYC).", "r²SCAN+rVV10 states of a free atom in the DFT code (1 atoms): 113 s on 8 vCPUs (AMD EPYC).", "r²SCAN+rVV10 points that settle a minimum, and its search for lower states, in the DFT code, 3 runs (97 atoms): 60 to 70 s each on one H100.", "r²SCAN+rVV10 points that settle a saddle, and its search for lower states, in the DFT code, 4 runs (97 atoms): 75 to 96 s each on one H100.", "RPBE relaxation of a bulk metal in the DFT code (1 atoms): 8 s on 8 vCPUs (AMD EPYC).", "RPBE relaxation of a clean slab, 2 runs (96 atoms): 187 to 917 s each on 16 vCPUs (AMD EPYC).", "RPBE single point of a clean slab, with the search for lower states, in the DFT code (96 atoms): 1,098 s on 16 vCPUs (AMD EPYC).", "RPBE states of a free atom in the DFT code (1 atoms): 39 s on 8 vCPUs (AMD EPYC).", "RPBE points that settle a minimum, and its search for lower states, in the DFT code, 3 runs (97 atoms): 34 to 70 s each on one H100.", "RPBE points that settle a saddle, and its search for lower states, in the DFT code, 4 runs (97 atoms): 45 to 66 s each on one H100."]}